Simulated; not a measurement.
{"formula": "Cr3PdN", "space_group": "P-4m2", "property": "phonon-limited electrical resistivity", "method": {"name": "An attempt at harmonic phonons and their coupling to each spin's electrons by linear response in PBEsol, without spin–orbit coupling, and then at the Boltzmann equation with the spins held as they came out, whose result our own script scales to the converged plasma energies", "program": "dft"}, "notes": ["Magnons and disorder of the spins are left out. They add to the resistivity and mix the two spins' currents, the more so the nearer the ordering temperature is, which isn't calculated here.", "These numbers are for spins that are held in order, which can itself make directions differ. If the real crystal orders only below 300 K, or not at all, then at 300 K its current isn't polarised, and any disordered moments may scatter more than the phonons do.", "It's in PBEsol since we don't run r²SCAN's linear response on magnets.", "The remaining notes are on the crystal's structure and ground state.", "A non-collinear magnetic order, of which none was calculated, may be lower.", "r²SCAN can give a metal moments that are too large, or that the real one lacks, and can choose the wrong order.", "r²SCAN's large moments on Cr made several metals' volumes over 5% too large in our tests.", "r²SCAN puts the magnetic metals Cr, Fe and Co too low in energy beside many of their compounds, so this crystal's energy above the hull may be too high."], "caution": "Some of these results are doubtful; see the notes after them.", "values": {"resistivity_300K_microohm_cm": null}, "structure": {"cell": {"a": 3.943, "c": 4.037}, "sites": [["Cr", "1a", 0, 0, 0], ["Cr", "2g", 0, 0.5, 0.4733], ["Pd", "1b", 0.5, 0.5, 0], ["N", "1d", 0, 0, 0.5]], "relaxed_in": "r²SCAN", "starting_structure": "a calculated one from the Materials Project"}, "ground_state": {"method": "r²SCAN", "program": "dft", "energy_above_hull_meV_per_atom": 24, "magnetic_order": "antiferromagnetic"}, "notes_on_the_results": {"notes": ["No value is given. PBEsol loses or turns 56% of its moments, so the response would be of another state than the ground state's. Either state may be the real one.", "The run's numbers follow all the same. They may be far off.", "The DFT code relaxed the crystal again in PBEsol, starting from the ground state's magnetic order, where its volume is 11.5% smaller. The moments within its atoms' spheres are 55% below the ground state's. Linear response gave its harmonic phonons and their coupling to each spin's electrons, on a mesh that stands for a supercell 11 Å wide.", "With the spins held as they came out, the Boltzmann equation gives a perfect crystal 191 μΩ cm from phonons at 300 K, as the inverse of its mean conductivity. It is 207 in the plane of a and b, and 167 along c. The mean free path, weighted by the current, is 1.06 nm. That is so short that a real crystal's resistivity would begin to saturate.", "Carriers, in PBEsol: those of each spin have a plasma energy of 1.73 eV and 0.60 states per eV per atom, with λ = 1.31 and λ_tr = 1.21. λ_tr counts each collision by how much it turns the current.", "The two spins conduct alike along every direction, so the current isn't polarised.", "By Drude's formula, the resistivity is scaled from the plasma energies on the Fermi surface's mesh to the converged ones. On half as many points along each axis of that mesh, it differs by up to 2%. For any spin that carries much of the current, the full mesh's density of states is within 3% of the converged one. The phonons' own mesh wasn't refined. At q = (0.5, 0, 0), q = (0.5, 0, 0.25), q = (0.5, 0.5, 0) and q = (0.5, 0.5, 0.25) in the reciprocal axes of the cell that is given, where a distortion would double the magnetic cell, the phonons are merely interpolated, so an instability there could be missed.", "The remaining notes are on the crystal's structure and ground state.", "The crystal's relaxation began in space group Pm-3m with 5 atoms in the primitive cell, and didn't keep that symmetry."], "on_the_method": {"known_error": "It leaves out magnons and disorder of the spins, and in our tests it gave 0.24 to 0.79 times the measured resistivities of seven magnets that are ordered at 300 K, and Fe's current a polarisation of 21%, against 77% measured in a film (arXiv:2412.20531). Those runs had passed the checks that this one failed."}}, "run_times": {"this_property": ["PBEsol single point, 2 runs (10 atoms, spin-polarised): 5 s (64 k-points) and 24 s (810 k-points) on 4 vCPUs.", "PBEsol relaxation (10 atoms, 294 k-points, spin-polarised, 12 steps): 54 s on 4 vCPUs (Intel Xeon 6975P-C).", "PBEsol DFPT electron–phonon coupling with its ground state and Boltzmann resistivity (10 atoms, 486 k-points, 18-point q-mesh, 9,216-point fine k- and q-mesh, spin-polarised): 87 min on 60 vCPUs (Intel Xeon).", "Together these used 87 vCPU-hours."]}}